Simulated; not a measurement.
{"formula": "LaTa3O9", "space_group": "P2_1/m", "property": "spin–orbit splittings at the band edges", "method": {"name": "r²SCAN with spin–orbit coupling", "program": "dft", "known_error": "In our tests on 11 semiconductors with no atom heavier than tellurium, r²SCAN's split-off energies were typically 5% under the measured ones (in Carrier and Wei, arXiv:cond-mat/0403409), while its gaps are usually too narrow, and its spin splittings have had only one test against measurement (Sakano et al., arXiv:1205.3005)."}, "notes": ["The bands, and so the gap, were made self-consistent with spin–orbit coupling, with no atom moved.", "The crystal has an inversion, which with time reversal keeps every level twofold, so no band's spins are split.", "Coordinates of k are in the reciprocal axes of the conventional cell.", "The remaining notes are on the crystal's structure and ground state.", "In a wide-gap oxide of Ti, V, Nb, Ta, Mo or W, the gap in r²SCAN is typically 0 to 15% below the measured edge of absorption, by our tests."], "values": {"r²SCAN_gap_without_the_coupling_eV": 3.67, "r²SCAN_gap_with_the_coupling_eV": 3.63, "valence_top_at": "near k = (0.17, 0.3, −0.16)", "conduction_bottom_at": "zone-boundary point k = (0, 0, 0.5)", "valence_spin_splitting_meV": 0, "valence_spin_splitting_coefficient_α_eV_Å": 0, "conduction_spin_splitting_meV": 0, "conduction_spin_splitting_coefficient_α_eV_Å": 0}, "measured": ["Measured on LaTa3O9 (perovskite): band gap 3.87 eV."], "structure": {"cell": {"a": 5.489, "b": 7.6, "c": 8.212, "beta": 92.32}, "sites": [["La", "2e", 0.0332, 0.25, 0.4348], ["Ta", "2a", 0, 0, 0], ["Ta", "4f", 0.4751, 0.0068, 0.6999], ["O", "2e", 0.0785, 0.25, 0.9875], ["O", "2e", 0.3637, 0.25, 0.6641], ["O", "2e", 0.449, 0.25, 0.3121], ["O", "4f", 0.1595, 0.5504, 0.7888], ["O", "4f", 0.27, 0.535, 0.4682], ["O", "4f", 0.3126, 0.5449, 0.1237]], "relaxed_in": "r²SCAN", "starting_structure": "a calculated one from the Alexandria database"}, "ground_state": {"method": "r²SCAN", "program": "dft", "energy_above_hull_meV_per_atom": 0, "magnetic_order": "none"}, "notes_on_the_results": {"notes": ["Without the coupling, neither edge is a threefold level that lies clear of the other bands, so no split-off energy is given."]}, "run_times": {"this_property": ["r²SCAN+SOC single point with band energies (26 atoms, 24 k-points, with a search for the band edges over many further k-points): 21 s on 16 vCPUs (AMD EPYC)."]}}